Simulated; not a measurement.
{"formula": "Y3TaRu4", "space_group": "P4/mmm", "property": "Bader charges", "method": {"name": "r²SCAN, with Bader's analysis of the density", "program": "our DFT code", "known_error": "In our tests on over 100 crystals, our DFT code's and VASP's mean charges of an element differed by 0.01 e in the median, and by about 0.3 e at most, in perchlorates, where our DFT code's match a calculation with all the electrons."}, "notes": ["Sites are numbered by element in the order of the structure's list, and are given only where an element's atoms differ by 0.05 e or more.", "A Bader charge is not an oxidation state: in a salt it's usually smaller, and in an alloy it also counts how the atoms share the space.", "Our own script averages the atoms' charges, and gives any maximum of the density on a bond between two like atoms of a non-metal or metalloid to those atoms.", "Electrons between the atoms, as in an electride, count as an atom's unless the density has a maximum there.", "The values leave out spin–orbit coupling."], "values": {"mean_charges_e": {"Y": 1.5, "Ta": 1.3, "Ru": -1.45}, "charges_of_unlike_sites_e": {"Ru1": -1.56, "Ru2": -1.33}, "mean_basin_volumes_Å3": {"Y": 14.1, "Ta": 14.2, "Ru": 22.8}}, "structure": {"cell": {"a": 3.293, "c": 13.611}, "sites": [["Y", "1a", 0, 0, 0], ["Y", "2g", 0, 0, 0.2521], ["Ta", "1b", 0, 0, 0.5], ["Ru", "2h", 0.5, 0.5, 0.1289], ["Ru", "2h", 0.5, 0.5, 0.3929]], "relaxed_in": "r²SCAN", "starting_structure": "a calculated one from the Alexandria database"}, "ground_state": {"method": "r²SCAN", "program": "our DFT code", "energy_above_hull_meV_per_atom": 18, "magnetic_order": "none"}, "run_times": {"this_property": ["Our DFT code, r²SCAN single point with Bader charges (8 atoms, 676 k-points): 21 s on 4 vCPUs (AMD EPYC)."]}}